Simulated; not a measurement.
{"formula": "La2YSnN", "space_group": "P4/mmm", "property": "Bader charges", "method": {"name": "r²SCAN+rVV10, with Bader's analysis of the density", "program": "our DFT code", "known_error": "In our tests on over 100 crystals, our DFT code's and VASP's mean charges of an element differed by 0.01 e in the median, and by about 0.3 e at most, in perchlorates, where our DFT code's match a calculation with all the electrons."}, "notes": ["A Bader charge is not an oxidation state: in a salt it's usually smaller, and in an alloy it also counts how the atoms share the space.", "Our own script averages the atoms' charges, and gives any maximum of the density on a bond between two like atoms of a non-metal or metalloid to those atoms.", "Electrons between the atoms, as in an electride, count as an atom's unless the density has a maximum there.", "The values leave out spin–orbit coupling."], "values": {"mean_charges_e": {"La": 1.26, "Y": 1.49, "Sn": -2.07, "N": -1.94}, "mean_basin_volumes_Å3": {"La": 23.9, "Y": 18.2, "Sn": 43.7, "N": 15.1}}, "structure": {"cell": {"a": 5.093, "c": 4.814}, "sites": [["La", "2e", 0, 0.5, 0.5], ["Y", "1a", 0, 0, 0], ["Sn", "1c", 0.5, 0.5, 0], ["N", "1b", 0, 0, 0.5]], "relaxed_in": "r²SCAN+rVV10", "starting_structure": "a calculated one from the Alexandria database"}, "ground_state": {"method": "r²SCAN+rVV10", "program": "our DFT code", "energy_above_hull_meV_per_atom": 98, "magnetic_order": "none"}, "run_times": {"this_property": ["Our DFT code, r²SCAN+rVV10 single point with Bader charges (5 atoms, 686 k-points): 18 s on 4 vCPUs (AMD EPYC)."]}}